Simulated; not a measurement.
{"formula": "Cs3SrPu2Br9", "space_group": "P-3m1", "property": "electric field gradients and quadrupole couplings", "method": {"name": "r²SCAN+U (U = 1 eV on Pu)", "program": "dft", "known_error": "In our tests on 74 crystals, none a known magnet or with a U, 83 quadrupole couplings lay typically 10% from the measured ones, but small ones can be far off, and in four salts with nearly degenerate d orbitals Fe's Mössbauer splittings were mostly 1.6 to 3 times too large."}, "notes": ["The gradients are for atoms at rest. Vzz is the tensor's principal value of largest size. A coupling is the size of eQVzz/h, for the isotope's tabulated quadrupole moment Q (Stone, IAEA, INDC(NDS)-0833, 2021). A site's number counts its element's sites in the structure's order.", "Spin–orbit coupling is left out, which can move the gradients at and beside Pu. In our tests it moved some heavy elements' by next to nothing, and Bi's in Bi₂Se₃ by over half.", "The gradients are those of the magnetic state, whose order, uneven filling of the orbitals or slight distortion can give a site a gradient or an asymmetry that the structure's symmetry forbids. Where it makes a site's atoms differ, the largest is given. An NQR line leaves out the hyperfine field of that order, which would split it.", "The remaining notes are on the crystal's structure and ground state.", "In our tests, r²SCAN+U put plutonium's dihalides, Pu₂Cl₅ and Pu₂Br₅ 40 to 110 meV per atom below mixtures of the metal and the trihalide. That is doubtful, since a study of the phase diagram of Pu and PuCl₃ found no lower chloride (Los Alamos report LADC-5728).", "The ground state's two gaps alone don't show whether spin–orbit coupling has inverted the bands.", "With spin–orbit coupling a gap in r²SCAN+U is usually too narrow, unless the bands are inverted, so it needn't be nearer the real one than the gap without.", "r²SCAN+U can choose the wrong magnetic order, or give one to a crystal that really has none."], "caution": "The crystal's structure or ground state is in some doubt; see the notes after the results.", "values": {"sites": {"Cs1": {"Vzz_1e21_V_per_m2": -0.183, "asymmetry": 0.0, "isotope": "133Cs", "quadrupole_coupling_size_MHz": 0.015, "highest_NQR_line_MHz": 0.003}, "Cs2": {"Vzz_1e21_V_per_m2": 0.093, "asymmetry": 0.0, "isotope": "133Cs", "quadrupole_coupling_size_MHz": 0.0077, "highest_NQR_line_MHz": 0.0016}, "Sr": {"Vzz_1e21_V_per_m2": -0.24, "asymmetry": 0.0, "isotope": "87Sr", "quadrupole_coupling_size_MHz": 1.76, "highest_NQR_line_MHz": 0.293}, "Pu": {"Vzz_1e21_V_per_m2": null}, "Br1": {"Vzz_1e21_V_per_m2": 5.66, "asymmetry": 0.18, "Vzz_axis": "towards a neighbouring Pu", "isotope": "79Br", "quadrupole_coupling_size_MHz": 42.2, "highest_NQR_line_MHz": 21.2}, "Br2": {"Vzz_1e21_V_per_m2": 5.26, "asymmetry": 0.04, "Vzz_axis": "along its bonds to Pu and Sr", "isotope": "79Br", "quadrupole_coupling_size_MHz": 39.3, "highest_NQR_line_MHz": 19.6}}}, "structure": {"cell": {"a": 8.437, "c": 10.28}, "sites": [["Cs", "1a", 0, 0, 0], ["Cs", "2d", "1/3", "2/3", 0.3279], ["Sr", "1b", 0, 0, 0.5], ["Pu", "2d", "1/3", "2/3", 0.8336], ["Br", "3e", 0.5, 0, 0], ["Br", "6i", 0.166, 0.834, 0.6687]], "relaxed_in": "r²SCAN+U (U = 1 eV on Pu)", "starting_structure": "a calculated one from the Alexandria database"}, "ground_state": {"method": "r²SCAN+U", "program": "dft", "energy_above_hull_meV_per_atom": 11, "magnetic_order": "ferromagnetic", "kind_of_order_is_decided_in_this_method": false}, "notes_on_the_results": {"notes": ["In 10²¹ V/m², Vzz comes out as +0.67 (asymmetry 0.00) at Pu. That isn't given as a value, since the f shell may be partly filled, and this calculation can't be relied on for which of its orbitals are filled.", "By Löwdin's projections, Br1's p orbital along the axis of Vzz holds 1.74 electrons, and the two across it 1.83 each on average; Br2's p orbital along the axis of Vzz holds 1.77 electrons, and the two across it 1.84 each on average. These counts move charge from anions to cations, so they compare only between sites with like neighbours, and to about 0.03 electron. In our tests an imbalance of under 0.2 electron followed the gradient poorly.", "The remaining notes are on the crystal's structure and ground state.", "The lowest calculated mixture of competing phases rests on the fitted energy of Pu, with which that metal's compounds can be off by 1 eV for each of its atoms. Alloys and other metal-rich compounds of Pu are left out in r²SCAN+U, and one of them might lower the mixture.", "The ground state's moments on plutonium are the spins alone, without the orbital moments that spin–orbit coupling brings. The real moments on plutonium, and their order, may be quite different, or they may vanish.", "The magnetic order is undecided, since the lowest states are too close to rank with confidence.", "The gap depends on the order: in r²SCAN+U and on the same k-points, another state, with opposed spins and no net moment, has a gap that is 0.09 eV wider.", "The electrons with a U may settle in several states, and this is the lowest that a search found in this cell."]}, "run_times": {"this_property": ["r²SCAN+U single point with electric field gradients (15 atoms, 100 k-points, spin-polarised): 35 s on 16 vCPUs (Intel Xeon).", "r²SCAN+U single point (15 atoms, 100 k-points, spin-polarised): 45 s on 16 vCPUs (Intel Xeon).", "Together these used 21 vCPU-minutes."]}}